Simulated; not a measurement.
{"material": "amorphous B₆₀N₃₀C₁₀ at 2.279 g/cm³", "family": "covalent amorphous films", "design": {"base": "B", "second": "N", "second_percent": 30, "third": "C", "third_percent": 10, "fourth": null, "fourth_percent": 0, "packing": 71}, "nominal_atomic_percent": {"B": 60.0, "C": 10.0, "N": 30.0}, "method": "One cell of this glass, which learned potentials quenched from the melt and DFT then relaxed. One cell's values scatter about the glass's. Springs hindered gas molecules from forming while it was hot, and where there is Si they also hinder any O from bonding to C or H. The density is an input. So fast a quench leaves far more dangling bonds than a real film has, and the composition may really crystallise or unmix. VASP then calculated the cells in r²SCAN+rVV10 at one k-point, without spin. A cell counts as relaxed if no force is over 0.15 eV/Å. A learned potential proposes how the ions follow a strain or a field, and directions in which it slides are pinned. That can leave one cell's modulus a fifth too high. The moduli are Voigt's averages, an upper bound. Neighbours are counted within 0.4 Å of the sum of their covalent radii but not across four-membered rings, and their means are over the atoms other than hydrogen. The mean bond length averages each kind of bond's median, and leaves out bonds to hydrogen. The formation energy is from the elements' crystals and molecules, whose runs had their own cutoff and k-meshes, with no correction. The electrons' responses are plain r²SCAN's. The spectrum is of independent electrons on a finer mesh, with the empty bands raised by HSE06's shift. The index is at 633 nm, from ε∞ in a finite field, with that spectrum's dispersion. A defect's absorption can pull a cell's index below √ε∞.", "check_against_measurements": {"summary": "Against measurements on deposited films, at their measured densities, this method's mean error, and its root-mean-square error in a change, were: Young's modulus 15% high and 31% (9 cases, and 4 with no value); index 31% high and 76% (10 cases, and 7 with no value); dielectric constant κ 4% low and 23% (13 cases, and 1 with no value). Over amorphous materials of all sorts, they were 1% high and 2% for 50 bond lengths, and 1% high and 13% for 53 coordination numbers. The index did no better than predicting no change. No formation energy or thermal conductivity was compared.", "properties": {"Young's modulus": {"bar": "missed, with an error in a change of 31%, against a bar of 22% and 143% for predicting no change", "least_change_taken_as_resolved": "37%"}, "dielectric constant κ": {"bar": "missed, with an error in a change of 23%, against a bar of 15% and 40% for predicting no change", "least_change_taken_as_resolved": "27%"}, "mean bond length": {"bar": "missed, with an error in a change of 2.7% among films, against a bar of 2% and 22% for predicting no change", "least_change_taken_as_resolved": "4%"}, "mean coordination number": {"bar": "missed, with an error in a change of 13% (15% among films), against a bar of 10% and 69% for predicting no change", "least_change_taken_as_resolved": "17%"}}, "failed": {"refractive index": "an error in a change of 76%, against a bar of 3.5% and 18% for predicting no change"}}, "atoms_in_the_cell": {"B": 60, "C": 10, "N": 30}, "density_g_per_cm3": 2.279, "youngs_modulus_gpa": 241.819, "mean_coordination": 3.5, "mean_bond_length_angstrom": 1.545, "formation_energy_ev_per_atom": -0.424, "pressure_gpa": 3.962, "bulk_modulus_gpa": 161.64, "shear_modulus_gpa": 96.677, "hse06_gap_between_levels_at_gamma_ev": 0.234, "failures": ["It gave no response to a field. Its gap in r²SCAN is under 0.25 eV, which is too narrow for a finite field."], "structure_from_the_learned_potential": {"cubic_cell_side_angstrom": 9.533, "positions_angstrom": {"B": [[4.207, 0.108, 3.714], [5.705, 7.625, 4.298], [3.657, 7.709, 5.428], [6.158, 5.659, 5.671], [8.405, 1.078, 1.184], [3.967, 1.428, 8.451], [8.574, 2.991, 9.195], [2.588, 1.92, 3.67], [3.741, 7.388, 2.938], [6.77, 5.604, 3.359], [4.757, 1.289, 1.557], [5.917, 7.931, 8.952], [2.025, 5.973, 8.835], [6.512, 0.428, 4.727], [8.651, 8.974, 1.642], [2.967, 2.897, 2.037], [2.666, 3.692, 3.488], [0.465, 3.177, 5.361], [0.456, 2.53, 2.256], [3.918, 7.18, 7.745], [4.585, 1.683, 5.571], [1.908, 1.344, 2.011], [5.483, 8.565, 1.703], [1.283, 0.083, 8.669], [9.378, 8.116, 6.771], [3.139, 3.282, 7.063], [1.406, 3.978, 2.329], [5.315, 4.274, 6.098], [9.48, 4.989, 0.572], [8.914, 6.028, 8.087], [0.662, 4.104, 7.633], [1.966, 2.34, 8.941], [8.114, 1.541, 3.344], [5.385, 3.393, 7.482], [8.35, 8.409, 0.143], [6.191, 2.949, 3.954], [1.006, 1.374, 3.369], [1.918, 6.479, 4.186], [6.857, 8.387, 0.778], [1.859, 0.752, 0.52], [9.229, 5.974, 3.016], [5.765, 3.424, 1.912], [7.542, 3.468, 1.774], [9.015, 1.934, 7.23], [3.754, 3.87, 4.695], [7.835, 7.917, 3.443], [7.658, 9.14, 8.212], [1.899, 6.214, 1.761], [1.097, 3.044, 3.839], [0.091, 5.713, 5.709], [9.357, 8.9, 8.301], [7.107, 4.613, 8.946], [1.616, 2.713, 1.002], [2.829, 5.666, 6.365], [0.172, 7.907, 4.326], [7.382, 6.147, 6.76], [5.792, 2.778, 0.303], [0.087, 0.605, 5.209], [5.436, 8.976, 6.744], [3.976, 6.904, 0.6]], "C": [[4.949, 1.534, 0.099], [6.707, 4.09, 2.979], [0.419, 6.331, 4.306], [2.568, 0.816, 8.632], [9.241, 0.61, 3.75], [4.444, 2.827, 1.692], [9.139, 8.748, 3.139], [0.598, 5.347, 8.789], [8.419, 0.91, 8.198], [8.927, 6.665, 6.708]], "N": [[4.276, 8.067, 6.653], [6.783, 8.545, 4.263], [8.268, 1.62, 9.441], [6.039, 3.677, 8.718], [5.82, 6.203, 4.297], [5.626, 0.583, 5.824], [7.85, 6.488, 2.959], [3.459, 4.362, 6.085], [6.864, 1.645, 3.985], [2.635, 6.33, 0.561], [8.458, 2.309, 2.145], [6.382, 8.607, 7.757], [4.254, 8.168, 4.145], [5.063, 3.12, 4.925], [7.496, 5.705, 8.185], [3.578, 1.14, 4.517], [2.765, 6.629, 5.319], [4.674, 7.231, 8.938], [0.542, 4.416, 6.148], [1.994, 3.287, 7.848], [2.479, 6.777, 2.922], [4.892, 0.2, 2.441], [4.554, 7.425, 1.8], [9.086, 3.174, 7.933], [8.155, 4.187, 0.542], [4.267, 2.308, 7.246], [2.817, 6.23, 7.683], [0.084, 1.872, 5.953], [0.59, 5.392, 1.887], [0.278, 8.734, 5.557]]}}, "structure_relaxed_by_dft": {"cubic_cell_side_angstrom": 9.533, "positions_angstrom": {"B": [[4.188, 0.124, 3.772], [5.684, 7.588, 4.347], [3.621, 7.696, 5.437], [6.323, 5.523, 5.696], [8.474, 1.045, 1.095], [3.97, 1.45, 8.4], [8.518, 2.976, 9.185], [2.584, 1.998, 3.733], [3.713, 7.401, 2.957], [6.731, 5.585, 3.387], [4.743, 1.281, 1.58], [5.877, 7.945, 8.954], [2.031, 5.95, 8.853], [6.5, 0.409, 4.722], [8.921, 8.908, 1.628], [2.975, 3.047, 1.988], [2.701, 3.725, 3.501], [0.442, 3.189, 5.352], [0.46, 2.518, 2.229], [3.891, 7.163, 7.753], [4.579, 1.713, 5.602], [1.78, 1.332, 1.956], [5.463, 8.564, 1.777], [1.284, 0.186, 8.528], [9.32, 8.119, 6.804], [3.173, 3.363, 7.047], [1.414, 4.003, 2.34], [5.951, 3.962, 5.969], [9.497, 4.954, 0.596], [8.948, 5.998, 8.117], [0.663, 4.101, 7.635], [1.97, 2.31, 8.855], [8.14, 1.535, 3.362], [5.568, 3.327, 7.401], [8.342, 8.506, 0.207], [6.227, 2.936, 4.01], [1.031, 1.373, 3.367], [1.871, 6.499, 4.202], [6.779, 8.397, 0.781], [1.778, 0.932, 0.397], [9.206, 5.979, 3.014], [5.782, 3.407, 1.896], [7.563, 3.449, 1.785], [9.009, 1.951, 7.22], [3.79, 3.949, 4.745], [7.797, 7.908, 3.43], [7.679, 9.109, 8.087], [1.875, 6.249, 1.776], [1.098, 3.051, 3.83], [0.06, 5.709, 5.714], [9.316, 9.017, 8.317], [7.131, 4.616, 8.984], [1.669, 2.692, 1.0], [2.754, 5.658, 6.362], [0.15, 7.903, 4.378], [7.397, 6.138, 6.847], [5.778, 2.813, 0.286], [0.074, 0.604, 5.237], [5.414, 8.939, 6.729], [3.953, 6.933, 0.627]], "C": [[4.855, 1.622, 0.15], [6.7, 4.065, 2.948], [0.368, 6.329, 4.312], [2.623, 0.752, 8.485], [9.251, 0.599, 3.783], [4.435, 2.847, 1.594], [9.13, 8.749, 3.16], [0.609, 5.333, 8.828], [8.359, 0.921, 8.125], [8.954, 6.658, 6.744]], "N": [[4.27, 8.03, 6.647], [6.766, 8.521, 4.264], [8.177, 1.6, 9.392], [6.085, 3.677, 8.714], [5.819, 6.157, 4.391], [5.597, 0.549, 5.804], [7.806, 6.481, 2.944], [3.29, 4.376, 6.042], [6.886, 1.633, 3.992], [2.624, 6.338, 0.586], [8.449, 2.232, 2.11], [6.379, 8.569, 7.74], [4.232, 8.165, 4.167], [5.086, 3.11, 4.927], [7.525, 5.732, 8.263], [3.557, 1.181, 4.539], [2.692, 6.657, 5.337], [4.62, 7.277, 8.956], [0.478, 4.41, 6.151], [2.027, 3.319, 7.851], [2.422, 6.848, 2.939], [4.825, 0.212, 2.464], [4.555, 7.399, 1.845], [9.118, 3.155, 7.971], [8.171, 4.165, 0.566], [4.304, 2.348, 7.204], [2.805, 6.209, 7.693], [0.11, 1.875, 5.961], [0.587, 5.38, 1.91], [0.263, 8.731, 5.593]]}}, "run_times": ["melt and quenches on learned NEPs in LAMMPS, and an anneal on PET-MAD-S 1.6, 6 runs (100 atoms): 4,791 to 4,851 s each on 4 vCPUs (AMD EPYC).", "r²SCAN+rVV10 relaxation in VASP, 6 runs (100 atoms): 427 to 2,133 s each on 16 vCPUs (AMD EPYC, Intel Xeon).", "r²SCAN response to a field in VASP, 3 runs (100 atoms): 792 to 1,108 s each on 16 vCPUs (AMD EPYC).", "r²SCAN+rVV10 force constants in VASP, 3 runs (100 atoms): 426 to 646 s each on 16 vCPUs (AMD EPYC, Intel Xeon).", "r²SCAN+rVV10 elastic constants in VASP, 5 runs (100 atoms): 464 to 1,351 s each on 16 vCPUs (AMD EPYC, Intel Xeon).", "HSE06 levels in VASP, 4 runs (100 atoms): 48 to 287 s each on 16 vCPUs (AMD EPYC).", "r²SCAN optical spectrum in VASP, 4 runs (100 atoms): 178 to 288 s each on 16 vCPUs (AMD EPYC, Intel Xeon).", "r²SCAN response to a field in VASP, with no result: 50 s on 16 vCPUs (Intel Xeon).", "r²SCAN+rVV10 elastic constants in VASP, with no result: 277 s on 16 vCPUs (AMD EPYC)."]}